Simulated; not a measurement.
{"formula": "Rb2SnI2Br2", "space_group": "I4/mmm", "property": "relaxed structure and formation energy", "method": {"name": "r²SCAN+rVV10", "program": "our DFT code"}, "notes": ["A learned potential took the relaxation's first steps, and DFT finished it. No distortion of lower symmetry was looked for, except any that an order of spins or orbitals brings, so the crystal may be unstable against one.", "The values with spin–orbit coupling rest on a further run, with no atom moved. All the others leave it out. In our tests on six compounds, our DFT code and VASP differed by 0.01 eV per atom on average in the coupling's effect on the formation energy.", "The hull is built from a list of measured and predicted phases of these elements, in the same method. Most of those were relaxed by a learned potential and then loosely by DFT, which in a few left the potential's cell as it was.", "The formation energy is relative to bcc Rb, grey Sn, solid I₂ and solid Br₂.", "Our list of phases has no other structure of this formula, so none was compared.", "The gap of a halide in r²SCAN+rVV10 is typically 25 to 35% too narrow, by our tests.", "With spin–orbit coupling a gap in r²SCAN+rVV10 is usually too narrow, so it needn't be nearer the real one than the gap without."], "values": {"formation_energy_eV_per_atom": -1.344, "energy_above_hull_meV_per_atom": 33, "cohesive_energy_eV_per_atom": 2.91, "band_gap_eV": 1.17, "gap_is_direct": true, "least_direct_gap_eV": 1.17, "density_g_per_cm3": 3.91, "volume_Å3_per_atom": 42.69, "magnetic_order": "none", "formation_energy_with_spin_orbit_eV_per_atom": -1.332, "band_gap_with_spin_orbit_eV": 0.99, "least_direct_gap_with_spin_orbit_eV": 0.99, "dimensions_of_bonding": 3, "is_polar": false, "nearest_neighbours_Å": {"Sn–Br": 2.86, "Sn–I": 3.14, "Rb–I": 3.61}, "neighbours": {"Rb": "5 I (1 at 3.61 and 4 at 4.10 Å) and 4 Br at 3.74 Å", "Sn": "4 Br at 2.86 Å and 2 I at 3.14 Å [SnBr₄I₂ octahedron]", "I": "1 Sn at 3.14 Å and 5 Rb (1 at 3.61 and 4 at 4.10 Å)", "Br": "2 Sn at 2.86 Å (180° apart) and 4 Rb at 3.74 Å"}, "lowest_mixture_of_other_formulas": [{"formula": "RbSnI3", "space_group": "Pnma", "share_of_atoms": 0.476, "formation_energy_eV_per_atom": -1.028, "structure_is_from": "the Materials Project"}, {"formula": "Rb3Sn2Br7", "space_group": "P2_1/c", "share_of_atoms": 0.286, "formation_energy_eV_per_atom": -1.453, "structure_is_by_analogy": true}, {"formula": "RbBr", "space_group": "Pm-3m", "share_of_atoms": 0.238, "formation_energy_eV_per_atom": -1.985, "structure_is_from": "the Materials Project"}], "energy_above_that_mixture_meV_per_atom": 33}, "structure": {"cell": {"a": 5.711, "c": 18.327}, "sites": [["Rb", "4e", 0, 0, 0.3683], ["Sn", "2a", 0, 0, 0], ["I", "4e", 0, 0, 0.1713], ["Br", "4c", 0, 0.5, 0]], "relaxed_in": "r²SCAN+rVV10", "before_relaxation": {"source": "a calculated one from the Open Quantum Materials Database", "space_group": "I4/mmm", "cell": {"a": 5.819, "c": 18.622}, "sites": [["Rb", "4e", 0, 0, 0.3668], ["Sn", "2a", 0, 0, 0], ["I", "4e", 0, 0, 0.1707], ["Br", "4c", 0, 0.5, 0]]}}, "notes_on_the_results": {"notes": ["Through its 2 I and 4 Br, Sn shares corners with 4 Sn (Sn–Br–Sn 180°). That count leaves out Rb.", "The RbBr in the mixture lies 3 meV per atom below its usual form, which is in space group Fm-3m (COD 9009737).", "No moments survive from a start with parallel spins.", "The band gap is direct, at the zone-boundary point k = (0.5, 0.5, 0). Here k is in the reciprocal axes of the conventional cell."], "on_the_method": {"known_error": "On compounds with a large volume per atom in our tests, it missed measured formation enthalpies by 0.06 eV per atom and volumes by 1.7% on average. Its competing phases and elements may have used any of our builds. Put on one zero, their energies agreed within 0.13 meV per atom in nine of ten, but about one magnetic run in fifty ended in another state."}}, "run_times": {"relaxation_and_ground_state": ["The learned potential PET-MAD, first guess at the structure, which DFT may not use (7 atoms): 14 s on 4 vCPUs (Intel Xeon).", "Our DFT code, r²SCAN+rVV10 single point, 2 runs (7 atoms, 32 k-points): 14 s and 17 s (spin-polarised) on 4 vCPUs (Intel Xeon).", "Our DFT code, r²SCAN+rVV10 relaxation (7 atoms, 32 k-points, 6 steps): 14 s on 4 vCPUs (Intel Xeon).", "Our DFT code, r²SCAN+rVV10 relaxation (7 atoms, 147 k-points, 6 steps): 9 s on 16 vCPUs (Intel Xeon).", "Our DFT code, r²SCAN+rVV10 single point with band energies, 2 runs (7 atoms, 32 k-points): 9 s (bands at 14 k-points) and 12 s (bands at 41 k-points) on 4 vCPUs (Intel Xeon).", "Our DFT code, r²SCAN+rVV10+SOC single point with band energies, 2 runs (7 atoms, 32 k-points): 7 s (bands at 9 k-points) and 7 s (with a search for the band edges over many further k-points) on 16 vCPUs (Intel Xeon).", "Together these used 11 vCPU-minutes."]}}